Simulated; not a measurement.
{"material": "amorphous SiO₂/largely crystalline HfO₂ with an oxide layer of C, at 10.9×10¹⁴ cations/cm²", "family": "thinner and thicker dipole layers between amorphous silica and largely crystalline hafnia", "design": {"dopant": "C", "codopant": null, "share": 50, "cations": 12}, "added_cations_1e14_per_cm2": {"C": 10.88}, "method": "Learned potentials made this structure. NEP89 quenched the two films, and PET-MAD relaxed them, and then, with every mass set to 25 u, melted the middle of the stack at 5000 K, held it at 3200 K for 4.5 ps, cooled it to 1400 K in 9 ps and then to 100 K, and relaxed it. r²SCAN at 500 eV (PAW, Γ point, dipole correction) then relaxed it for up to 12 steps, towards 0.12 eV/Å. Atoms tagged 0 stayed where the potentials put them, and those tagged 2 moved as one body. The undoped stacks' and crystalline oxides' values were calculated beforehand in the DFT code, with the same PAW files. A threshold shift is the vacuum step of a blank, which is the same stack with a layer of HfO₂, less this stack's. In trials with C alone, at eight cations a cell, no chain of bonds joined the silica to the hafnia in 12 of 16 cells. The shift of such a cell is that of two separate faces with the oxide between them, and not of a bonded gate stack. About half of the carbon was free CO₂. The blank's layer has as many cations as this one. What HSE06 adds to the blank is taken from a blank with eight. No cell was tested for whether bonds still join the silica to the hafnia.", "check_against_measurements": "At this dose the method failed its check. With La, Al and Y, mean shifts from the blank were 0.37 V off, where predicting no shift gives 0.29, though the three came out in the measured order. From the stack with no layer, which wasn't the check's zero, they were 0.20 V off. The measured values were interpolated or scaled from other doses, and the other elements and quantities are unchecked at this one. No measured shift was compared for C.", "limits": "There is no silicon channel, gate metal or fixed charge, and the layer was put at the interface by hand. The potentials have no explicit long-range electrostatics. PET-MAD's energies favour large dipoles more than r²SCAN's do, so it probably exaggerates differences between layers. The slab's free faces can set its gap. The melt's height is fixed by an assumed volume for each oxide, which the added thickness mostly repeats.", "note": "This is one small glass. Its step scatters from glass to glass by 0.6 to 1.2 V, depending on the layer, so only the mean of many is a prediction. A state's shares are as the DFT code divides it among the atoms, and another division would give other shares.", "zero_of_the_shifts": "The blank only adds HfO₂ to HfO₂, which should shift nothing, yet its vacuum step lies 0.41 ± 0.05 V from that of the stack with no layer, for an unknown cause. So the zero of these shifts is unsure by about that much, and those from the blank were mostly more negative than the measured ones.", "r2SCAN": {"vacuum_step_hafnia_less_silica_eV": -1.082, "slab_gap_eV": 3.612, "highest_filled_state_shares": {"O": 0.94, "Si": 0.0, "Hf": 0.02, "C": 0.03}, "lowest_empty_state_shares": {"O": 0.39, "Si": 0.0, "Hf": 0.61, "C": 0.0}, "threshold_shift_V": -0.796, "largest_force_left_eV_per_angstrom": 0.42, "dopants": {"C": {"effective_coordination_number": 2.12, "oxygen_bond_angstrom": 1.18, "share_of_its_oxygens_on_Si": 0.0, "share_of_its_oxygens_on_Hf": 0.19}}, "Si_O_Si_bridges": 48, "oxygens_on_one_Si": 0, "O_O_bonds": 0}, "structure_from_the_learned_potentials": {"cell_angstrom": [10.5, 10.5, 32.0], "elements": "O O O O O O Si O O O O Si O Si O O O O O O Si Si O O O Si O O Si Si O O Si O O O Si Si O O O Si O Si O Si O O O O O Si Si Si O O Si Si O Si O Si O Si O O O Si O O O Si O O O Hf O O O Hf Hf Hf O O O Hf Hf O O O O O O O O O O O Hf O O Hf O Hf O Hf O O Hf Hf O O Hf O O Hf Hf Hf O O O O O Hf Hf Hf O O O O O O Hf O O O Hf Hf O O Hf Hf O O O O O O O O O O O O O O O C O C O O O O O O O O O C C C C C O C C C C C", "tags": "100011010110110101000100011010111101001101001011100110001101101100100010121122221211212212122221111112212112212121122112222121111212211211122212111111111111111111111111111111111111", "positions_angstrom": [[0.111, 5.532, 12.367], [0.661, 9.747, 8.053], [6.392, 0.08, 5.788], [7.056, 6.276, 7.678], [9.264, 1.048, 11.62], [6.577, 4.407, 9.512], [3.548, 4.322, 8.299], [1.23, 0.285, 12.424], [1.014, 5.761, 5.43], [1.815, 9.175, 10.451], [5.056, 9.048, 10.41], [2.032, 4.522, 5.729], [6.091, 7.995, 12.573], [6.55, 9.353, 9.825], [0.21, 8.219, 5.935], [8.619, 2.084, 9.325], [8.786, 9.761, 6.777], [3.631, 5.363, 9.508], [6.623, 9.384, 8.202], [3.448, 2.837, 8.947], [7.683, 5.137, 8.608], [4.651, 8.274, 11.794], [4.848, 4.446, 7.33], [6.923, 8.059, 5.852], [3.56, 4.6, 5.077], [10.327, 6.047, 9.385], [4.996, 4.26, 11.556], [0.083, 6.417, 7.841], [1.564, 10.26, 9.297], [8.781, 2.547, 7.802], [7.443, 8.095, 10.376], [2.501, 4.656, 11.821], [1.876, 9.31, 12.071], [3.446, 9.122, 12.51], [0.452, 0.403, 5.674], [0.587, 2.896, 11.852], [10.4, 6.648, 6.231], [6.131, 1.59, 6.355], [0.662, 4.744, 9.911], [8.842, 7.507, 12.49], [1.228, 3.154, 5.28], [0.941, 4.428, 11.499], [7.602, 1.926, 6.914], [0.953, 1.858, 6.241], [0.08, 7.254, 10.424], [5.069, 4.354, 5.723], [8.762, 5.74, 9.622], [4.046, 6.795, 11.559], [7.27, 2.847, 11.459], [2.431, 1.623, 6.85], [10.278, 2.245, 7.295], [0.369, 1.333, 11.496], [8.006, 1.564, 10.726], [3.51, 1.493, 8.042], [5.62, 2.829, 5.403], [5.017, 1.381, 7.508], [7.384, 7.291, 11.81], [6.554, 4.286, 11.135], [8.871, 6.285, 5.745], [3.804, 5.274, 11.121], [0.827, 1.05, 9.961], [7.275, 6.494, 6.086], [7.14, 5.669, 11.766], [10.358, 7.118, 12.041], [2.263, 4.556, 7.341], [8.531, 4.134, 7.67], [7.031, 0.3, 10.432], [10.399, 9.663, 6.607], [6.222, 5.468, 5.331], [3.064, 0.186, 8.852], [0.944, 8.129, 12.699], [7.186, 9.444, 6.667], [0.218, 4.488, 19.779], [4.064, 10.268, 26.911], [3.426, 3.449, 15.511], [9.153, 7.929, 22.744], [9.301, 2.621, 24.909], [7.561, 7.828, 26.865], [7.567, 10.27, 26.914], [5.812, 3.869, 26.493], [5.892, 2.811, 22.788], [7.563, 1.21, 25.388], [0.368, 4.049, 22.737], [7.57, 1.548, 23.305], [4.062, 2.575, 26.86], [0.546, 0.419, 21.191], [4.067, 6.455, 25.387], [9.314, 0.091, 25.1], [0.686, 0.216, 19.217], [4.061, 5.018, 26.919], [7.49, 9.039, 22.458], [2.307, 2.615, 24.908], [0.567, 5.015, 26.923], [9.309, 7.869, 24.908], [5.816, 0.092, 25.096], [4.087, 3.948, 23.144], [7.904, 4.452, 19.676], [4.051, 6.672, 23.269], [2.263, 2.927, 22.778], [9.527, 4.673, 17.285], [0.646, 6.968, 23.173], [5.816, 9.12, 26.486], [5.81, 2.618, 24.905], [4.099, 5.367, 21.652], [7.562, 5.02, 26.923], [9.258, 2.638, 22.829], [5.792, 6.727, 21.208], [0.557, 2.573, 26.864], [9.311, 3.87, 26.498], [5.945, 7.976, 22.8], [5.815, 5.339, 25.103], [4.032, 1.439, 23.241], [7.564, 6.458, 25.393], [7.482, 6.589, 23.297], [7.737, 3.969, 22.665], [2.318, 9.117, 26.486], [0.568, 6.452, 25.391], [9.394, 3.246, 19.222], [6.521, 8.162, 17.448], [2.323, 7.864, 24.901], [7.556, 2.576, 26.866], [4.071, 7.826, 26.859], [9.315, 5.342, 25.111], [2.454, 8.009, 22.754], [4.064, 1.206, 25.386], [0.723, 5.538, 21.346], [10.069, 9.394, 21.866], [4.311, 9.172, 22.676], [0.529, 1.436, 23.187], [0.572, 7.823, 26.858], [6.294, 3.412, 14.263], [2.315, 5.337, 25.101], [9.315, 9.121, 26.491], [2.131, 9.619, 21.597], [9.978, 5.406, 15.139], [0.565, 10.264, 26.917], [7.402, 5.404, 21.291], [3.831, 0.288, 21.561], [2.427, 4.304, 21.308], [2.312, 0.089, 25.097], [0.563, 1.205, 25.39], [2.313, 3.868, 26.493], [9.61, 2.035, 20.895], [5.816, 7.867, 24.901], [1.968, 1.086, 17.59], [2.456, 6.763, 21.228], [7.958, 0.212, 16.873], [6.912, 1.138, 19.431], [8.793, 7.739, 17.264], [8.898, 1.509, 14.479], [9.255, 6.409, 21.374], [5.683, 4.164, 21.252], [4.71, 6.187, 14.829], [5.119, 0.994, 16.652], [4.957, 0.025, 19.804], [1.379, 2.62, 14.807], [9.564, 9.788, 14.474], [7.919, 1.331, 17.128], [1.474, 7.898, 17.298], [4.752, 4.625, 18.484], [10.452, 1.95, 18.035], [6.936, 6.009, 15.452], [5.266, 1.432, 13.636], [4.111, 5.284, 19.209], [4.185, 9.546, 15.812], [2.324, 1.628, 21.222], [5.662, 1.422, 21.289], [0.517, 7.333, 19.331], [7.916, 2.476, 17.358], [5.777, 2.423, 13.952], [2.403, 3.02, 15.171], [0.997, 7.628, 18.312], [5.929, 0.862, 20.067], [9.744, 5.036, 16.2], [5.381, 3.994, 17.765], [0.943, 1.094, 18.228], [9.242, 0.398, 14.469], [4.639, 0.017, 16.245], [5.822, 6.096, 15.136], [7.657, 7.957, 17.353]]}, "structure_after_r2SCAN": {"cell_angstrom": [10.5, 10.5, 32.0], "elements": "O O O O O O Si O O O O Si O Si O O O O O O Si Si O O O Si O O Si Si O O Si O O O Si Si O O O Si O Si O Si O O O O O Si Si Si O O Si Si O Si O Si O Si O O O Si O O O Si O O O Hf O O O Hf Hf Hf O O O Hf Hf O O O O O O O O O O O Hf O O Hf O Hf O Hf O O Hf Hf O O Hf O O Hf Hf Hf O O O O O Hf Hf Hf O O O O O O Hf O O O Hf Hf O O Hf Hf O O O O O O O O O O O O O O O C O C O O O O O O O O O C C C C C O C C C C C", "tags": "100011010110110101000100011010111101001101001011100110001101101100100010121122221211212212122221111112212112212121122112222121111212211211122212111111111111111111111111111111111111", "positions_angstrom": [[0.111, 5.534, 12.39], [0.661, 9.747, 8.053], [6.392, 0.08, 5.788], [7.056, 6.276, 7.678], [9.27, 1.098, 11.652], [6.572, 4.417, 9.513], [3.548, 4.322, 8.299], [1.238, 0.291, 12.434], [1.014, 5.761, 5.43], [1.81, 9.176, 10.456], [5.069, 9.085, 10.416], [2.032, 4.522, 5.729], [6.088, 8.01, 12.574], [6.565, 9.367, 9.826], [0.21, 8.219, 5.935], [8.629, 2.097, 9.332], [8.786, 9.761, 6.777], [3.628, 5.371, 9.5], [6.623, 9.384, 8.202], [3.448, 2.837, 8.947], [7.683, 5.137, 8.608], [4.654, 8.292, 11.784], [4.848, 4.446, 7.33], [6.923, 8.059, 5.852], [3.56, 4.6, 5.077], [10.324, 6.044, 9.386], [4.99, 4.271, 11.553], [0.083, 6.417, 7.841], [1.562, 10.264, 9.3], [8.781, 2.547, 7.802], [7.443, 8.103, 10.382], [2.501, 4.7, 11.819], [1.875, 9.314, 12.077], [3.446, 9.125, 12.511], [0.452, 0.403, 5.674], [0.631, 2.901, 11.883], [10.4, 6.648, 6.231], [6.131, 1.59, 6.355], [0.648, 4.739, 9.924], [8.84, 7.506, 12.493], [1.228, 3.154, 5.28], [0.947, 4.44, 11.511], [7.602, 1.926, 6.914], [0.953, 1.858, 6.241], [0.081, 7.246, 10.432], [5.069, 4.354, 5.723], [8.758, 5.746, 9.623], [4.064, 6.816, 11.524], [7.266, 2.86, 11.464], [2.431, 1.623, 6.85], [10.278, 2.245, 7.295], [0.38, 1.342, 11.514], [8.015, 1.586, 10.735], [3.51, 1.493, 8.042], [5.62, 2.829, 5.403], [5.017, 1.381, 7.508], [7.381, 7.298, 11.814], [6.548, 4.294, 11.135], [8.871, 6.285, 5.745], [3.807, 5.292, 11.112], [0.823, 1.049, 9.975], [7.275, 6.494, 6.086], [7.134, 5.678, 11.77], [10.358, 7.118, 12.05], [2.263, 4.556, 7.341], [8.531, 4.134, 7.67], [7.062, 0.305, 10.439], [10.399, 9.663, 6.607], [6.222, 5.468, 5.331], [3.064, 0.186, 8.852], [0.939, 8.137, 12.706], [7.186, 9.444, 6.667], [-0.202, 5.069, 19.98], [3.631, 10.776, 27.18], [2.415, 3.061, 15.516], [8.709, 8.425, 23.025], [8.867, 3.13, 25.178], [7.127, 8.336, 27.134], [7.133, 10.779, 27.182], [5.378, 4.377, 26.762], [5.462, 3.287, 23.037], [7.13, 1.719, 25.657], [-0.072, 4.553, 22.995], [7.13, 2.049, 23.555], [3.628, 3.083, 27.129], [0.14, 0.91, 21.492], [3.633, 6.964, 25.656], [8.88, 0.6, 25.368], [0.175, 0.679, 19.513], [3.627, 5.527, 27.188], [7.056, 9.528, 22.702], [1.873, 3.123, 25.177], [0.133, 5.523, 27.192], [8.875, 8.377, 25.176], [5.382, 0.6, 25.365], [3.646, 4.439, 23.399], [7.504, 4.933, 19.954], [3.604, 7.162, 23.531], [1.825, 3.424, 23.036], [8.955, 4.952, 17.371], [0.209, 7.439, 23.445], [5.382, 9.629, 26.754], [5.376, 3.127, 25.174], [3.658, 5.855, 21.922], [7.128, 5.528, 27.192], [8.825, 3.146, 23.103], [5.346, 7.222, 21.48], [0.123, 3.081, 27.132], [8.877, 4.378, 26.766], [5.502, 8.481, 23.059], [5.382, 5.848, 25.372], [3.637, 1.94, 23.511], [7.13, 6.967, 25.662], [7.033, 7.092, 23.561], [7.318, 4.468, 22.922], [1.884, 9.626, 26.755], [0.134, 6.961, 25.66], [9.01, 3.754, 19.51], [6.03, 7.834, 18.219], [1.889, 8.372, 25.17], [7.122, 3.085, 27.135], [3.637, 8.334, 27.128], [8.881, 5.851, 25.38], [2.006, 8.498, 23.026], [3.63, 1.714, 25.654], [0.284, 6.044, 21.623], [9.692, 9.928, 22.295], [3.839, 9.672, 23.065], [0.11, 1.949, 23.457], [0.138, 8.332, 27.126], [5.591, 3.614, 14.642], [1.882, 5.845, 25.37], [8.881, 9.63, 26.76], [1.725, 10.095, 21.834], [9.706, 5.794, 15.345], [0.131, 10.772, 27.185], [6.962, 5.907, 21.558], [3.425, 0.742, 21.89], [1.98, 4.793, 21.565], [1.878, 0.597, 25.366], [0.129, 1.713, 25.659], [1.879, 4.377, 26.762], [9.251, 2.581, 21.168], [5.383, 8.376, 25.17], [1.325, 1.27, 17.689], [2.011, 7.258, 21.499], [7.401, 0.569, 17.201], [6.766, 1.13, 20.036], [8.289, 7.869, 17.655], [7.901, 1.578, 14.445], [8.816, 6.916, 21.637], [5.256, 4.666, 21.529], [4.342, 6.451, 14.773], [4.448, 1.503, 17.532], [4.761, 0.122, 20.39], [0.23, 2.38, 15.12], [9.061, 10.066, 14.49], [7.358, 1.659, 17.576], [0.873, 8.397, 17.574], [4.281, 5.41, 18.572], [10.009, 2.423, 18.3], [6.573, 6.53, 15.42], [4.718, 1.524, 14.127], [3.655, 5.863, 19.445], [3.703, 9.911, 16.849], [1.922, 2.098, 21.508], [5.211, 1.954, 21.463], [0.055, 8.057, 19.72], [7.316, 2.779, 17.91], [5.148, 2.571, 14.384], [1.326, 2.698, 15.345], [0.469, 8.238, 18.644], [5.684, 1.042, 20.554], [9.334, 5.374, 16.35], [4.875, 4.978, 17.689], [0.397, 1.457, 18.447], [8.488, 0.572, 14.466], [4.057, 0.458, 17.196], [5.456, 6.485, 15.095], [7.159, 7.852, 17.933]]}, "run_times": ["melt and quench of 2 cells with the learned potential PET-MAD, 64 runs (180 atoms): 2,877 to 6,051 s each on 4 vCPUs (AMD EPYC, Intel Xeon).", "r²SCAN relaxation, 117 runs (180 atoms): 285 to 1,718 s each on 16 vCPUs (AMD EPYC, Intel Xeon).", "HSE06 single point, 3 runs (180 atoms): 545 to 676 s each on 16 vCPUs (AMD EPYC).", "r²SCAN relaxation, 4 runs (180 atoms): 902 to 1,943 s each on 16 vCPUs (AMD EPYC, Intel Xeon)."]}